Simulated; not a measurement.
{"formula": "Si2CN4", "space_group": "Aea2", "property": "a dopant's or impurity's charge states, levels and formation energy", "of": {"defect": "Er on Si's site"}, "series": ["Guests on Si's site in Si2CN4 (Aea2)", "Er on Si's site in different crystals"], "results": {"r²SCAN": {"method": {"name": "r²SCAN supercell at one k-point, searched from several starting structures in PBEsol, corrected for its size, and set against HSE06's band edges, with the energies of the states that are stable or nearly so from a larger supercell of 168 atoms, with the 4f electrons of Er held in the core, as many as Er³⁺ has", "program": "VASP 6.6.1 for the supercells and the alignment of the band edges, and our DFT code for the host's permittivities, gap in HSE06 and competing phases, with our own scripts for the search, the relaxations and the size correction", "known_error": "As it's run here, 23 levels of single acceptors were 0.20 eV from measured ones on average, or 48% of their mean depth, and mostly too deep. It gave no value for 1 more, which may be the harder ones. The tests of the method as it's run here weren't blind: the calculation, and our rules for which values count, were refined after results on those cases had been seen, though nothing was fitted to them. With earlier builds and no larger supercell, a blind test missed our pass mark on 15 acceptors, whose depths were 0.20 eV from measured ones on average (75% of the mean depth), and mostly too large. Any level at which the 4f shell of Er gains or loses an electron is missing, and so is any charge that needs one. Localised holes have come out as much as 0.8 eV too deep, which for Zn in Ga₂O₃ was 108% of the measured depth. Formation energies were checked only for 8 interstitial 3d metals in Si, and were 0.43 eV (16%) from measured ones on average, and mostly too low.", "formation_energies": "They are VASP's, all raised by 0.25 eV, which is our DFT code's difference from it on single points at a charge of −1, each with its own elements. That is because VASP's PAW files here are lighter."}, "values": {"host_band_gap_in_HSE06_eV": 5.77, "stable_charges": [3, 0, -1], "transition_levels": [{"charges": "+3/0", "above_valence_band_eV": null, "below_conduction_band_eV": null}, {"charges": "0/-1", "rests_on": "the carrier's orbital in the distorted cell without it, which avoids self-interaction", "above_valence_band_eV": 1.43, "below_conduction_band_eV": 4.35, "kind": "hole localised at the defect"}], "formation_energy_with_fermi_level_at_valence_band_top_eV": {"+3": 2.23, "+2": 3.0, "0": 3.58, "-1": 5.01}, "formation_energy_with_fermi_level_in_mid_gap_eV": 2.12, "growth_for_these_energies": {"chemical_potentials_from_elements_at_0_K_eV": {"Er": -5.01, "Si": -2.98}, "in_equilibrium_with": ["the phases into which the crystal would decompose, in its place", "elemental C", "solid Er₂(CN₂)₃ (structure by analogy)", "solid Si₃N₄ from the Materials Project"]}, "unpaired_electrons_outside_4f_shells": {"+3": 0, "0": 1, "-1": 0}, "capture_of_a_carrier": {"charge_before": 0, "captures": "electron", "zero_phonon_line_eV": 4.35, "relaxation_energy_eV": 0.65, "mean_phonon_energy_meV": 85, "huang_rhys_factor": 7.7, "classical_barrier_to_nonradiative_capture_eV": 5.28, "emission_peak_if_radiative_eV": 3.7, "emission_width_at_300_K_eV": 0.57}}, "bader_charges": {"method": "Bader's partition of r²SCAN's density in our DFT code, on VASP's structures and spins, in units of e. They are usually much smaller than formal charges.", "by_the_cell's_charge": {"+3": {"guest": 2.13, "atom_that_it_replaces": 3.25, "nearest_neighbours": [{"element": "Si", "count": 1, "mean_charge": 3.23, "in_the_perfect_crystal": 3.25}, {"element": "C", "count": 1, "mean_charge": 0.85, "in_the_perfect_crystal": 1.94}, {"element": "N", "count": 6, "mean_charge": -1.75, "in_the_perfect_crystal": -2.11}]}, "−1": {"guest": 2.06, "atom_that_it_replaces": 3.25, "nearest_neighbours": [{"element": "N", "count": 4, "mean_charge": -2.08, "in_the_perfect_crystal": -2.26}]}}}, "second_code": {"method": "Our DFT code repeated the stable states in r²SCAN as single points on VASP's structures and spins, with its own PAW files and its own energies of the elements. It then searched each for a lower electronic state, with the spin free and the atoms held. The structures, the band edges, any change in a larger supercell and any hydrogen-like estimate are taken from the first calculation, so those aren't checked. For a localised carrier only the closed shell at its structure was repeated, since its energy is taken from that.", "levels_above_valence_band": {"(0/−1)": {"VASP_eV": 1.43, "dft_eV": 1.44, "difference_as_percent_of_the_gap": 0.2}}, "formation_energy_from_the_elements_in_mid_gap": {"VASP_eV": -0.15, "dft_eV": 0.09, "difference_as_percent": 161.4}, "search_by_charge": {"+3": "It found no state more than 0.05 eV lower.", "−1": "It found no state more than 0.05 eV lower."}}}, "HSE06": {"method": {"name": "HSE06 supercell at one k-point, with the atoms relaxed from where r²SCAN left them after a search in PBEsol, and also from where the other hybrid did, and corrected for its size, with r²SCAN's changes of energy in a larger supercell of 168 atoms, with the 4f electrons of Er held in the core, as many as Er³⁺ has", "program": "Our DFT code, after the semilocal runs in VASP 6.6.1, with our own scripts for the search, the relaxations and the size correction", "known_error": "As it's run here, 22 levels of single acceptors were 0.12 eV from measured ones on average, or 29% of their mean depth. It gave no value for 2 more, which may be the harder ones. The tests of the method as it's run here weren't blind: the calculation, and our rules for which values count, were refined after results on those cases had been seen, though nothing was fitted to them. Any level at which the 4f shell of Er gains or loses an electron is missing, and so is any charge that needs one. It usually binds a localised hole less deeply than the study in r²SCAN does."}, "values": {"host_band_gap_eV": 5.78, "stable_charges": [3, -1], "further_charges_may_be_stable": true, "transition_levels": [{"charges": "+3/-1", "above_valence_band_eV": 0.73, "below_conduction_band_eV": 5.05}]}}, "DD-RSH-CAM": {"method": {"name": "DD-RSH-CAM supercell at one k-point, with the atoms relaxed from where r²SCAN left them after a search in PBEsol, and also from where the other hybrid did, and corrected for its size, with r²SCAN's changes of energy in a larger supercell of 168 atoms, with the 4f electrons of Er held in the core, as many as Er³⁺ has", "program": "Our DFT code, after the semilocal runs in VASP 6.6.1, with our own scripts for the search, the relaxations and the size correction", "known_error": "As it's run here, 20 levels of single acceptors were 0.53 eV from measured ones on average, or 122% of their mean depth, and mostly too deep. We count that as a miss. It gave no value for 4 more, which may be the harder ones. The tests of the method as it's run here weren't blind: the calculation, and our rules for which values count, were refined after results on those cases had been seen, though nothing was fitted to them. Any level at which the 4f shell of Er gains or loses an electron is missing, and so is any charge that needs one. Localised holes have come out over 1 eV too deep, which for Li in MgO is over 150% of the measured depth."}, "values": {"host_band_gap_eV": 7.46, "stable_charges": [3, 2, 0, -1], "transition_levels": [{"charges": "+3/+2", "above_valence_band_eV": 1.47, "below_conduction_band_eV": 5.98}, {"charges": "+2/0", "above_valence_band_eV": 1.56, "below_conduction_band_eV": 5.9}, {"charges": "0/-1", "above_valence_band_eV": 1.69, "below_conduction_band_eV": 5.77}], "capture_of_a_carrier": {"charge_before": 0, "captures": "electron", "zero_phonon_line_eV": 5.77, "relaxation_energy_eV": 0.7, "mean_phonon_energy_meV": 84, "huang_rhys_factor": null, "classical_barrier_to_nonradiative_capture_eV": 9.14, "emission_peak_if_radiative_eV": 5.07, "emission_width_at_300_K_eV": 0.59}}}}, "agreement": "The functionals r²SCAN, HSE06 and DD-RSH-CAM agree that this defect can turn positive (a donor level) or negative (an acceptor level), but not on its charges: in r²SCAN it is stable at a charge of +3, 0 and −1; in HSE06 at +3 and −1; in DD-RSH-CAM at +3, +2, 0 and −1. A level counts here however deep it is, and needn't dope the crystal. Further charges may be stable in HSE06. The one level that can be compared is (0/−1): r²SCAN and DD-RSH-CAM put it 25% and 23% of the way up their gaps, and differ by 2% of the gap. Levels that aren't settled in r²SCAN are left out of this comparison, and may differ more. These results aren't independent: the hybrids start from r²SCAN's structures and spins, or from each other's, and try no other charge, and r²SCAN takes HSE06's band edges.", "formation_energy_from_the_elements_in_mid_gap": {"about": "The guest comes from its element at 0 K, and any atom that it replaces returns to its own, so no compound limits their chemical potentials. The Fermi level is in the middle of HSE06's gap, and each method has its own lowest charge there. The elements have r²SCAN's structures and magnetic orders in each method, but for weak moments and moves worth under 0.05 eV, and any change that r²SCAN found in a larger supercell is added in each. Unless it's noted otherwise, the r²SCAN and rev-vdW-DF2 values are VASP's, shifted by our DFT code's difference from it on single points in r²SCAN. The HSE06 value comes from the same code and supercells as its levels, with no dispersion forces. The rev-vdW-DF2 value comes from single points in VASP on r²SCAN's structures and spins, at each charge within 0.5 eV of the lowest in r²SCAN. HSE06's and rev-vdW-DF2's formation energies haven't been checked against measurements. The shift of VASP's values is 0.25 eV upwards. The 4f electrons of Er are held in the core, in the metal too, which may move all these values alike by some tenths of an eV.", "r²SCAN": {"program": "VASP, shifted towards our DFT code", "charge": -1, "energy_eV": 0.09}, "HSE06": {"program": "our DFT code", "charge": -1, "energy_eV": 0.27, "by_charge_with_fermi_level_at_valence_band_top_eV": {"+3": 0.23, "−1": 3.17}}, "rev-vdW-DF2": {"program": "VASP, shifted towards our DFT code", "charge": -1, "energy_eV": 0.09}, "agreement": {"on_the_sign": "too near zero to tell", "spread_eV": 0.18, "spread_as_percent_of_the_mean_size": 120}}, "explaining_quantities": {"about": "These are for the first supercell, and the charges that came out stable, except those whose energy is only an estimate. Each functional relaxes from the last one's structure, and stops once it's predicted to gain under 8 meV more (16 in r²SCAN, after its first step), so distances may be a few hundredths of an Å off its own minimum, or still the last one's. One k-point can split bonds that should be equal, by as much as 6% for a soft centre in a narrow gap, and so a splitting of that size doesn't show a real distortion. A guest's move off its site may be false too. Orbitals are Kohn–Sham ones at the supercell's one k-point, which misses the band edges, and count from that functional's own valence-band top with no correction for the cell's charge, so they aren't transition levels. The nearest atoms needn't all be bonded.", "host_band_edges_on_r²SCAN's_structure_with_the_mean_potentials_aligned": {"r²SCAN": {"valence_band_top_eV": 0.0, "conduction_band_bottom_eV": 4.94}, "HSE06": {"valence_band_top_eV": -0.61, "conduction_band_bottom_eV": 5.17}}, "host_static_permittivity_in_r²SCAN_principal_values": [5.0, 5.1, 8.9], "r²SCAN": {"moments_and_shares": "within VASP's atomic spheres", "nearest_atoms_of_the_replaced_atom_Å": {"N": [1.69, 1.72, 1.73, 1.73]}, "by_charge": {"+3": {"nearest_atoms_Å": {"N": [2.29, 2.4, 2.46, 2.48, 2.52, 2.59], "C": [2.43], "Si": [2.74]}, "guest_off_its_site_Å": 2.02, "largest_move_of_a_host_atom_Å": 1.89, "the_cell's_moment_μB": 0, "highest_filled_orbital": {"eV": -0.01, "percent_on_the_guest": 0}, "lowest_empty_orbital": {"eV": 1.83, "percent_on_the_guest": 1}}, "0": {"nearest_atoms_Å": {"N": [2.13, 2.13, 2.15, 2.34]}, "guest_off_its_site_Å": 0.54, "largest_move_of_a_host_atom_Å": 1.43, "percent_of_the_trapped_carrier_on_the_guest": 4}, "-1": {"nearest_atoms_Å": {"N": [2.16, 2.16, 2.17, 2.2]}, "guest_off_its_site_Å": 0.57, "largest_move_of_a_host_atom_Å": 1.34, "the_cell's_moment_μB": 0, "highest_filled_orbital": {"eV": 0.23, "percent_on_the_guest": 5}, "lowest_empty_orbital": {"eV": 5.07, "percent_on_the_guest": 6}}}}, "HSE06": {"moments_and_shares": "Hirshfeld's and Voronoi's, in our DFT code", "nearest_atoms_of_the_replaced_atom_Å": {"N": [1.69, 1.72, 1.73, 1.73]}, "by_charge": {"+3": {"nearest_atoms_Å": {"N": [2.31, 2.44, 2.48, 2.48, 2.52, 2.59], "C": [2.44], "Si": [2.75]}, "guest_off_its_site_Å": 2.03, "largest_move_of_a_host_atom_Å": 1.92, "the_cell's_moment_μB": 0, "highest_filled_orbital": {"eV": -0.01, "percent_on_the_guest": 0}, "lowest_empty_orbital": {"eV": 3.0, "percent_on_the_guest": 1}}, "-1": {"nearest_atoms_Å": {"N": [2.17, 2.18, 2.19, 2.21]}, "guest_off_its_site_Å": 0.58, "largest_move_of_a_host_atom_Å": 1.34, "the_cell's_moment_μB": 0, "highest_filled_orbital": {"eV": 0.24, "percent_on_the_guest": 1}, "lowest_empty_orbital": {"eV": 5.94, "percent_on_the_guest": 2}}}}, "DD-RSH-CAM": {"moments_and_shares": "Hirshfeld's and Voronoi's, in our DFT code", "nearest_atoms_of_the_replaced_atom_Å": {"N": [1.69, 1.72, 1.73, 1.73]}, "by_charge": {"+3": {"nearest_atoms_Å": {"N": [2.28, 2.49, 2.49, 2.5, 2.5, 2.59], "C": [2.46], "Si": [2.74]}, "guest_off_its_site_Å": 2.05, "largest_move_of_a_host_atom_Å": 1.94, "the_cell's_moment_μB": 0, "highest_filled_orbital": {"eV": -0.04, "percent_on_the_guest": 0}, "lowest_empty_orbital": {"eV": 4.72, "percent_on_the_guest": 1}}, "+2": {"nearest_atoms_Å": {"N": [2.28, 2.34, 2.5, 2.53, 2.58, 2.66], "C": [2.45], "Si": [2.74]}, "guest_off_its_site_Å": 1.97, "largest_move_of_a_host_atom_Å": 1.79, "the_cell's_moment_μB": 1, "moment_on_the_guest_μB": 0.01, "highest_filled_orbital": {"eV": 0.9, "percent_on_the_guest": 0}, "lowest_empty_orbital": {"eV": 5.73, "percent_on_the_guest": 12}}, "0": {"nearest_atoms_Å": {"N": [2.14, 2.15, 2.15, 2.39]}, "guest_off_its_site_Å": 0.53, "largest_move_of_a_host_atom_Å": 1.47, "the_cell's_moment_μB": 1, "moment_on_the_guest_μB": 0.01, "highest_filled_orbital": {"eV": 0.12, "percent_on_the_guest": 1}, "lowest_empty_orbital": {"eV": 2.7, "percent_on_the_guest": 2}}, "-1": {"nearest_atoms_Å": {"N": [2.17, 2.17, 2.18, 2.21]}, "guest_off_its_site_Å": 0.53, "largest_move_of_a_host_atom_Å": 1.31, "the_cell's_moment_μB": 0, "highest_filled_orbital": {"eV": 0.27, "percent_on_the_guest": 1}, "lowest_empty_orbital": {"eV": 7.61, "percent_on_the_guest": 6}}}}}, "structure": {"host": {"relaxed_in": "r²SCAN", "relaxed_by": "our DFT code", "cell": {"a": 5.467, "b": 13.926, "c": 4.85}, "sites": [["Si", "8b", 0.097, 0.2023, 0], ["C", "4a", 0, 0, 0.0491], ["N", "8b", 0.0282, 0.0856, 0.0553], ["N", "8b", 0.1257, 0.228, 0.6543]], "starting_structure": "a calculated one from the Materials Project"}, "defect_in_r²SCAN": {"supercell_vectors_Å": [[10.935, 0.0, 0.0], [5.467, -6.963, -7.274], [5.467, 6.963, -7.274]], "the_16_nearest_atoms_from_the_guest_by_charge_Å": {"+3": [["N", 0.35, 2.15, 0.72], ["N", 2.21, 0.9, -0.3], ["C", 1.24, -2.09, 0.0], ["N", -1.21, -0.66, 2.04], ["N", -1.3, -0.74, -1.97], ["N", -0.69, 1.76, -1.67], ["N", -2.14, 1.32, 0.59], ["Si", -1.06, 2.52, -0.11], ["N", 2.18, 1.14, -1.64], ["Si", -1.97, 0.92, 2.28], ["C", -1.24, -1.87, 2.35], ["C", -1.27, -1.95, -2.29], ["Si", -1.92, 0.82, -2.51], ["Si", 0.83, 2.12, -2.45], ["Si", 0.65, 2.32, 2.35], ["N", 1.26, -3.25, -0.05]], "0": [["N", 0.46, 0.55, -2.0], ["N", 1.93, 0.61, 0.68], ["N", -1.04, 1.72, 0.74], ["N", -0.39, -1.85, 1.38], ["C", -0.22, -2.88, 0.77], ["N", -2.19, 1.34, -1.73], ["Si", 1.98, 0.45, 2.35], ["Si", -0.68, 1.66, -2.55], ["Si", -2.49, 1.88, -0.1], ["Si", -0.85, 1.86, 2.4], ["N", 0.43, 0.85, 3.04], ["Si", 2.01, 0.33, -2.61], ["Si", 3.02, 1.64, -0.11], ["N", 2.5, -1.29, -2.37], ["N", -3.64, 0.79, 0.64], ["N", 2.3, -1.17, 2.81]], "-1": [["N", 1.96, 0.63, 0.67], ["N", 0.47, 0.55, -2.04], ["N", -1.02, 1.77, 0.73], ["N", -0.49, -1.72, 1.28], ["C", -0.3, -2.76, 0.69], ["N", -2.17, 1.38, -1.74], ["Si", 2.01, 0.48, 2.34], ["Si", -2.47, 1.91, -0.1], ["Si", -0.66, 1.68, -2.56], ["Si", -0.83, 1.88, 2.39], ["N", 0.46, 0.89, 3.04], ["Si", 2.03, 0.35, -2.63], ["Si", 3.03, 1.66, -0.12], ["N", 2.53, -1.27, -2.42], ["N", -3.62, 0.82, 0.64], ["N", -0.05, -3.77, 0.05]]}}}, "notes": {"on all the methods": ["Charges from +3 to −1 were calculated, in a supercell of 84 atoms whose images lie 10.9 Å apart. There, at one mean-value k-point, away from Γ, VASP relaxed 100 defect structures with PBEsol, and then, with r²SCAN, the best at each charge that the defect held. A relaxation stops, often at its first step in the second functional, once it is predicted to gain under 4 meV more in the first or 8 meV in the second (16 after its first step), and that gain is counted. One that runs out of steps may have up to 50 meV left. The size correction (after Kumagai and Oba) uses a static permittivity of 5.0 to 8.9 by axis. Of the structures in PBEsol, 48 began from random distortions, at charges of +3, +2, 0 and −1, and twelve of these came to no usable end. Where PBEsol left other forms near the best there, the lowest few were relaxed in r²SCAN too. Last, 13 in PBEsol began from the best structure of a nearby charge, which led to a lower state at a charge of +3 and +2. That stage, with its finds carried to nearby charges, lowered the first supercell's own state by 1.56 eV at +3 and 0.26 eV at +2. Since the first supercell's size can decide between close structures, two more of them, at a charge of −1, were relaxed in r²SCAN in a larger one too. No clearly lower state came of that.", "The 4f electrons of Er are held in the core, so any band edge, level or trapping that they would bring is left out.", "This Er has no valence electron left to give once the defect's charge is −1, so at +3 the further holes are on the host's atoms.", "Only the nearest neighbours are listed, so longer bonds may be left out.", "Every value leaves out spin–orbit coupling, which in r²SCAN hardly changes the host's gap.", "The host was relaxed with its symmetry kept. On a coarser k-mesh that both codes took, VASP's gap with the supercell's PAW files differs from our DFT code's in HSE06 by +0.001 eV (+0.0%), and in DD-RSH-CAM by +0.026 eV (+0.4%).", "DD-RSH-CAM's share of exact exchange comes from the electronic permittivity in r²SCAN, and wasn't made self-consistent. Fitted to the screening in the random-phase approximation on r²SCAN's bands, its inverse range is 1.31 Å⁻¹.", "The search can still miss a lower structure. In 91 settled defects of a random sample, twelve further random starting structures at each charge that they held lowered the least energy at some Fermi level by over 0.1 eV in 11, in r²SCAN's first supercell. The median of those falls was 0.4 eV (17% of the gap), and the largest 1.9 eV. Counting unstable charges too, 27 of 424 states fell by over 0.1 eV. This record's values include no such further random structures.", "At a charge of +2, the search's last stage replaced its earlier state, for a gain of under 0.5 eV. That earlier state could still be the lower in a larger supercell or a hybrid.", "To scale any error here, 0.1 eV is 1.7% of this crystal's gap in HSE06. The tests and other runs of ours that the methods' notes cite mostly used earlier builds of the programs."], "on r²SCAN": ["Aligned by the mean electrostatic potential, HSE06's valence-band top lies 0.61 eV below r²SCAN's, and its conduction-band bottom 0.23 eV above r²SCAN's, whose gap is 4.94 eV with the supercell's settings. Unless it is said below, a deep level stays put while those edges move, so its depth changes by that edge's shift.", "With r²SCAN, VASP also relaxed the states that are stable or nearly so in a larger supercell, of 168 atoms whose images lie 13.9 Å apart, and corrected them likewise. That changed their energies by +0.16 eV at +3, +0.09 eV at +2, +0.09 eV at +1, 0.00 eV at 0 with the hole trapped and +0.02 eV at −1. The results include those changes, while the structures and the relaxation that follows a capture are the first cell's. Any other charge takes the change of the nearest one that was repeated without a trapped carrier. Counting from the valence-band top, the first cell alone gave (+3/0) unsettled at 0.50 eV; (0/−1) at 1.41 eV.", "The level (+3/0) isn't settled, since if the localised hole comes out too deep, it comes out too near the valence band. The crossing (+3/−1) doesn't depend on that, and lies 0.69 eV above the valence-band top. At the level (0/−1) the hole is localised on and around one N (one with 1 C and 1 Si neighbours). Its energy is taken from the orbital that it empties, in the distorted cell with that orbital filled, since r²SCAN would spread it out, and moves with the valence-band top from r²SCAN to HSE06.", "At a charge of −1, it has 4 N at 2.16 to 2.20 Å, where Si had 4 N at 1.69 to 1.73 Å, and lies 0.6 Å off the site, and one N atom has moved 1.3 Å away from the defect's site. At a charge of +3, it has 6 N at 2.29 to 2.59 Å, 1 C at 2.43 Å and 1 Si at 2.74 Å, where Si had 4 N at 1.69 to 1.73 Å (of which 2 N are now 2.96 to 3.50 Å away), and lies 2.0 Å off the site, and one N atom has moved 1.9 Å towards the defect's site, and two N have formed a bond of 1.30 Å. At a charge of 0 the defect has the localised hole. 43% of its orbital is on one N, with 44% in all on two more N nearby. The first N's bond to C, of 1.23 Å, hardly changes, and its bond to Si, of 1.67 Å, lengthens by 0.08 Å.", "By these energies the crystal can't form from N₂ at 1000 K and 1 bar (−1.03 eV for N), so, of the growths that its competing phases allow, the one that needs the least of that gas is taken, whether or not it is the best. These energies put the crystal 82 meV per atom above its competing phases of other formulas, so it is taken as level with them, which narrows the chemical potentials' range or fixes them.", "At a charge of 0 the defect can capture an electron from the conduction-band bottom, which frees 4.35 eV. The atoms then move, by 1.4 amu^½ Å in mass-weighted distance, and give 0.65 eV to phonons, so the emission peaks at 3.70 eV. Of that relaxation, 0.24 eV is the correction for the cell's size, mostly for the ions' polarisation beyond it. The motion and its forces are only those within the cell. By the forces that set off that motion, the phonons' mean energy is 85 meV, and so the Huang–Rhys factor is 7.7. That makes the band 0.55 eV wide at half its height in the cold, and 0.57 eV at 300 K. The two states' parabolas cross 5.3 eV up, which is the classical barrier to capture without light. Any error in HSE06's gap passes into these energies. Stiff modes rule the phonons' mean energy, so the Huang–Rhys factor is a lower bound. This isn't the light of a transition within Er's own d or f shells, which wasn't calculated. The electron is taken from its band's edge, though by this method it first traps itself in this crystal, by 1.38 eV, which would lower the zero-phonon line by as much. In our tests of an earlier version of this method in GaN, emission peaks were 0.15 to 0.9 eV too low, or 4 to 26% of its gap.", "By this method a hole also traps itself in the perfect crystal, by 0.30 eV, so no more than the rest of its depth binds it to the defect.", "These numbers aren't settled, and are only for information. Counted from the valence-band top, the runs put the level (+3/0) at 0.45 eV.", "With the Fermi level at the valence-band top, the formation energy is 4.30 eV at a charge of +1. By these runs that charge is never stable.", "With the Fermi level less than 0.76 eV below the conduction-band bottom its energy is below zero, so it would form until it had pushed the Fermi level back. No growth is in equilibrium with so unstable a crystal. ", "The supercell's shape and volume were held, and the strain around this Er reaches its images, so the formation energies may be too high or too low.", "The size correction reaches 2.1 eV in the first supercell, so the energy at a charge of +3 is less sure. HSE06 often makes so wide a gap too narrow, by a few tenths of an eV or, in the widest, by over 2 eV, so levels may lie further from one edge or both than is given, and one just inside the true gap may be missed. The edges' error also passes into the formation energies of charged states, and of those with a shallow or localised carrier.", "The chemical potentials rest on energies at 0 K in r²SCAN, by our DFT code, of the elements, the host and any competing phases, each relaxed within its symmetry and searched for lower magnetic states in small cells. Those phases were picked from lists of known and predicted crystals by earlier calculations and learned potentials' estimates, so one may have been missed. Unmeasured cells that seem to be only the host with a little of the guest weren't counted.", "The potentials depend on a compound of which our lists have no measured structure. If it isn't really so stable, the defect would usually cost less.", "In our DFT code's runs too the 4f electrons of Er were held in the core, which can put a potential that is counted from the metal some tenths of an eV off.", "At a charge of +3 it has moved so far that it is really an interstitial beside a vacancy."], "on HSE06": ["Our DFT code then relaxed the perfect cell and nine of the defect's structures in HSE06, on the same lattice. The perfect cell's atoms moved by up to 0.01 Å, which gained 0.07 eV, and the defect's structures were given the same moves beforehand. The valence-band top and the gap of 5.78 eV are HSE06's by our DFT code for the crystal's own cell, whose atoms were relaxed likewise, but on a k-mesh and with its symmetry kept. That widened the gap by 0.01 eV.", "At each structure's end our DFT code searched for a lower electronic state, with the net spin free. The atoms were held in that search, so it can miss a state that is lower only once they have moved. For the states that count it found none more than 0.03 eV lower.", "At a charge of +1 the defect was also relaxed from the structure and spin that it has in DD-RSH-CAM, which gave the state that counts, whose gain on relaxing is from there. At a charge of −1 the defect was also relaxed from the structure and spin that it has in DD-RSH-CAM, which gave no clearly lower state that it holds tightly.", "With r²SCAN, VASP also relaxed the states that are stable or nearly so in a larger supercell, of 168 atoms whose images lie 13.9 Å apart, and corrected them likewise. That changed their energies by +0.16 eV at +3, +0.09 eV at +2, +0.09 eV at +1, 0.00 eV at 0 and +0.02 eV at −1. HSE06 wasn't run in that cell, and its energies at those charges are given the same changes. Any other charge takes the change of the nearest one that was repeated without a trapped carrier. Where its own hole is spread and not trapped, that state takes the change of the one without it.", "As the Fermi level rises through the gap, the defect's charge goes from +3 to −1. (+3/−1) lies 0.73 eV above the valence-band top and 5.05 eV below the conduction-band bottom. It takes more than one electron at once (negative U), and there the charge +2 lies 0.01 eV higher, +1 lies 0.74 eV higher and 0 lies 0.01 eV higher.", "Counting from the valence-band top, the study from r²SCAN's energies, in HSE06's gap of 5.77 eV on r²SCAN's structure, has (+3/0) unsettled at 0.45 eV; (0/−1) at 1.43 eV. That study's energy at a charge of 0 isn't plain r²SCAN's, whose self-interaction tends to spread a carrier. The trapped hole's energy is taken from its orbital, as calculated in the same structure without that carrier.", "At a charge of −1, it has 4 N at 2.17 to 2.21 Å, where Si had 4 N at 1.69 to 1.73 Å, and lies 0.6 Å off the site, and one N atom has moved 1.3 Å away from the defect's site. At a charge of +3, it has 6 N at 2.31 to 2.59 Å, 1 C at 2.44 Å and 1 Si at 2.75 Å, where Si had 4 N at 1.69 to 1.73 Å (of which 2 N are now 2.98 to 3.51 Å away), and lies 2.0 Å off the site, and one N atom has moved 1.9 Å towards the defect's site, and two N have formed a bond of 1.27 Å.", "The defect's own relaxation in HSE06 gained 0.06 eV at +3, 0.04 eV at +2, 0.08 eV at +1, 0.15 eV at 0 and 0.03 eV at −1. With self-interaction taken out, the study in r²SCAN traps a hole 1.43 eV from the valence-band top, at a charge of 0. Methods can differ by half an eV or more on such a carrier, even on one structure.", "The following capture's numbers are only for information, and aren't settled, since one of its two states isn't counted as stable. At a charge of 0 the defect can capture an electron from the conduction-band bottom, which frees 5.06 eV. The atoms then move, by 6.2 amu^½ Å in mass-weighted distance, and give 0.56 eV to phonons, so the emission peaks at 4.50 eV. Of that relaxation, 0.18 eV is the correction for the cell's size, mostly for the ions' polarisation beyond it. The motion and its forces are only those within the cell. By the forces that set off that motion, the phonons' mean energy is 82 meV, and so the Huang–Rhys factor is 6.8. That makes the band 0.50 eV wide at half its height in the cold, and 0.52 eV at 300 K. The two states' parabolas cross 9.1 eV up, which is the classical barrier to capture without light. Any error in HSE06's gap passes into these energies. This capture is at the level (0/−1), 0.73 eV above the valence-band top and 5.06 eV below the conduction-band bottom. That isn't among the levels above, since the state at a charge of 0 misses being stable by 0.01 eV where it comes nearest. In that state, with one unpaired electron and 73% of the atoms' spin on two N, it has 4 N at 2.15 to 2.39 Å, where Si had 4 N at 1.69 to 1.73 Å, and lies 0.6 Å off the site, and one N atom has moved 1.5 Å away from the defect's site.", "HSE06 often makes so wide a gap too narrow, by a few tenths of an eV or, in the widest, by over 2 eV, so levels may lie further from one edge or both than is given, and one just inside the true gap may be missed.", "At a charge of +3 it has moved so far that it is really an interstitial beside a vacancy."], "on DD-RSH-CAM": ["Our DFT code then relaxed the perfect cell and eight of the defect's structures in DD-RSH-CAM, on the same lattice. The perfect cell's atoms moved by up to 0.05 Å, which gained 0.36 eV, and the defect's structures were given the same moves beforehand. The valence-band top and the gap of 7.46 eV are DD-RSH-CAM's by our DFT code for the crystal's own cell, whose atoms were relaxed likewise, but on a k-mesh and with its symmetry kept. That widened the gap by 0.04 eV. DD-RSH-CAM's share of exact exchange falls from 100% at short range to 30% at long range, which is the inverse of the crystal's electronic permittivity, and is half way between at 0.4 Å.", "At each structure's end our DFT code searched for a lower electronic state, with the net spin free. The atoms were held in that search, so it can miss a state that is lower only once they have moved. For the states that count it found none more than 0.03 eV lower.", "At a charge of −1 the defect was also relaxed from the structure and spin that it has in HSE06, which gave no clearly lower state that it holds tightly.", "With r²SCAN, VASP also relaxed the states that are stable or nearly so in a larger supercell, of 168 atoms whose images lie 13.9 Å apart, and corrected them likewise. That changed their energies by +0.16 eV at +3, +0.09 eV at +2, +0.09 eV at +1, 0.00 eV at 0 and +0.02 eV at −1. DD-RSH-CAM wasn't run in that cell, and its energies at those charges are given the same changes. Any other charge takes the change of the nearest one that was repeated without a trapped carrier. Where its own hole is spread and not trapped, that state takes the change of the one without it.", "As the Fermi level rises through the gap, the defect's charge goes from +3 to +2, then 0, then −1. (+3/+2) lies 1.47 eV above the valence-band top and 5.98 eV below the conduction-band bottom. (+2/0) lies 1.56 eV above the valence-band top and 5.90 eV below the conduction-band bottom. It takes more than one electron at once (negative U), and there the charge +1 lies 0.46 eV higher. (0/−1) lies 1.69 eV above the valence-band top and 5.77 eV below the conduction-band bottom.", "Counting from the valence-band top, the study from r²SCAN's energies, in HSE06's gap of 5.8 eV, has (+3/0) unsettled at 0.45 eV; (0/−1) at 1.43 eV. That puts (0/−1) 4.35 eV below HSE06's conduction-band bottom. That study's energy at a charge of 0 isn't plain r²SCAN's, whose self-interaction tends to spread a carrier. The trapped hole's energy is taken from its orbital, as calculated in the same structure without that carrier.", "At a charge of −1, it has 4 N at 2.17 to 2.21 Å, where Si had 4 N at 1.69 to 1.73 Å, and lies 0.5 Å off the site, and one N atom has moved 1.3 Å away from the defect's site. At a charge of 0, with one unpaired electron and 83% of the atoms' spin on two N, it has 4 N at 2.14 to 2.39 Å, where Si had 4 N at 1.69 to 1.73 Å, and lies 0.5 Å off the site, and one N atom has moved 1.5 Å away from the defect's site. At a charge of +2, with one unpaired electron and 58% of the atoms' spin on one N, it has 6 N at 2.28 to 2.66 Å, 1 C at 2.45 Å and 1 Si at 2.74 Å, where Si had 4 N at 1.69 to 1.73 Å (of which 2 N are now 2.91 to 3.48 Å away), and lies 2.0 Å off the site, and one N atom has moved 1.8 Å towards the defect's site, and two N have formed a bond of 1.35 Å. At a charge of +3, it has 6 N at 2.28 to 2.59 Å, 1 C at 2.46 Å and 1 Si at 2.74 Å, where Si had 4 N at 1.69 to 1.73 Å (of which 2 N are now 3.02 to 3.54 Å away), and lies 2.0 Å off the site, and one N atom has moved 1.9 Å towards the defect's site, and two N have formed a bond of 1.25 Å.", "The defect's own relaxation in DD-RSH-CAM gained 0.30 eV at +3, 0.23 eV at +2, 0.32 eV at +1, 0.65 eV at 0 and 0.19 eV at −1. With self-interaction taken out, the study in r²SCAN traps a hole 1.43 eV from the valence-band top, at a charge of 0. Methods can differ by half an eV or more on such a carrier, even on one structure.", "At a charge of 0 the defect can capture an electron from the conduction-band bottom, which frees 5.77 eV. The atoms then move, by 3.4 amu^½ Å in mass-weighted distance, and give 0.70 eV to phonons, so the emission peaks at 5.07 eV. Of that relaxation, 0.20 eV is the correction for the cell's size, mostly for the ions' polarisation beyond it. The motion and its forces are only those within the cell. By the forces that set off that motion, the phonons' mean energy is 84 meV. That makes the band 0.57 eV wide at half its height in the cold, and 0.59 eV at 300 K. The two states' parabolas cross 9.1 eV up, which is the classical barrier to capture without light. Any error in DD-RSH-CAM's gap passes into these energies. Stiff modes rule the phonons' mean energy, and far softer ones the atoms' motion, so that Huang–Rhys factor can't be trusted. This isn't the light of a transition within Er's own d or f shells, which wasn't calculated. This hybrid's light, as it's calculated here, wasn't checked against measurement.", "In the study in r²SCAN, the last hole at a charge of +2 is bound hardly more deeply, if at all, than one that traps itself in the perfect crystal, which gains 0.30 eV with its self-interaction avoided. So it may belong or pass to the host, and that charge may not be stable.", "The search can miss holes that are trapped on separate anions, and the hybrid was given a further start for them only where its notes say so, on one choice of atoms. So a state with several holes may lie lower than any here, by some tenths of an eV or more, which would move or add levels on the valence band's side.", "At a charge of +2 and +3 it has moved so far that it is really an interstitial beside a vacancy."]}, "run_times": ["HSE06 single point, with a search for lower states, in our DFT code, 2 runs (84 atoms): 130 to 262 s each on 8 vCPUs (AMD EPYC, Intel Xeon).", "HSE06 relaxation, with a search for lower states, in our DFT code, 10 runs (84 atoms): 236 to 2,077 s each on 8 vCPUs (AMD EPYC, Intel Xeon).", "HSE06 band edges of the host in our DFT code (14 atoms): 15 s on 16 vCPUs (AMD EPYC).", "HSE06 relaxation of the host's own cell in our DFT code (14 atoms): 46 s on 8 vCPUs (Intel Xeon).", "HSE06 band edges of the host in our DFT code (14 atoms): 40 s on 8 vCPUs (AMD EPYC).", "DD-RSH-CAM single point, with a search for lower states, in our DFT code, 2 runs (84 atoms): 283 to 315 s each on 8 vCPUs (AMD EPYC, Intel Xeon).", "DD-RSH-CAM relaxation, with a search for lower states, in our DFT code, 10 runs (84 atoms): 471 to 4,475 s each on 8 vCPUs (AMD EPYC, Intel Xeon).", "DD-RSH-CAM band edges of the host in our DFT code (14 atoms): 22 s on 16 vCPUs (AMD EPYC).", "DD-RSH-CAM relaxation of the host's own cell in our DFT code (14 atoms): 86 s on 8 vCPUs (AMD EPYC).", "DD-RSH-CAM band edges of the host in our DFT code (14 atoms): 120 s on 8 vCPUs (Intel Xeon).", "HSE06 single point of a reference in our DFT code, 2 runs (2 atoms): 13 to 49 s each on 8 vCPUs (AMD EPYC).", "r²SCAN single point, with a search for lower states, in our DFT code, 4 runs (84 atoms): 35 to 104 s each on 8 vCPUs (AMD EPYC, Intel Xeon).", "r²SCAN single point of a reference in our DFT code, 2 runs (2 atoms): 3 to 5 s each on 8 vCPUs (AMD EPYC)."]}